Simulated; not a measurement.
{"material": "amorphous SiO₂/largely crystalline HfO₂ with an oxide layer of 75% Ba and 25% Ca", "family": "dipole layers between amorphous silica and largely crystalline hafnia", "design": {"dopant": "Ca", "codopant": "Ba", "share": 75}, "added_cations_1e14_per_cm2": {"Ba": 5.44, "Ca": 1.81}, "method": "Learned potentials made this structure. NEP89 quenched the two films, and PET-MAD relaxed them, and then, with every mass set to 25 u, melted the middle of the stack at 5000 K, held it at 3200 K for 4.5 ps, cooled it to 1400 K in 9 ps and then to 100 K, and relaxed it. r²SCAN at 500 eV (PAW, Γ point, dipole correction) then relaxed it for up to 12 steps, towards 0.12 eV/Å. Atoms tagged 0 stayed where the potentials put them, and those tagged 2 moved as one body. The undoped stacks' and crystalline oxides' values were calculated beforehand in the DFT code, with the same PAW files. A threshold shift is the vacuum step of a blank, which is the same stack with a layer of HfO₂, less this stack's.", "check_against_measurements": "This method missed its check: for six elements, differences between mean shifts were 0.32 V off, where 0.25 was allowed and predicting no change gives 0.44. That supports a large change's direction, and not its size. The other quantities are unchecked. No measured shift was compared for Ba. No measured shift was compared for Ca.", "limits": "There is no silicon channel, gate metal or fixed charge, and the layer was put at the interface by hand. The potentials have no explicit long-range electrostatics. PET-MAD's energies favour large dipoles more than r²SCAN's do, so it probably exaggerates differences between layers. The slab's free faces can set its gap. The melt's height is fixed by an assumed volume for each oxide, which the added thickness mostly repeats.", "note": "This is one small glass. Its step scatters from glass to glass by 0.6 to 1.2 V, depending on the layer, so only the mean of many is a prediction. A state's shares are as the DFT code divides it among the atoms, and another division would give other shares.", "zero_of_the_shifts": "The blank only adds HfO₂ to HfO₂, which should shift nothing, yet its vacuum step lies 0.26 ± 0.05 V from that of the stack with no layer, for an unknown cause. So the zero of these shifts is unsure by about that much, and those from the blank were mostly more negative than the measured ones.", "threshold_shift_of_all_cells_V": {"mean": -1.33, "standard_error": 0.085, "cells": 128, "mean_from_the_stack_with_no_layer": -1.065}, "r2SCAN": {"vacuum_step_hafnia_less_silica_eV": -0.715, "slab_gap_eV": 4.086, "highest_filled_state_shares": {"O": 0.95, "Si": 0.02, "Hf": 0.01, "Ca": 0.0, "Ba": 0.02}, "lowest_empty_state_shares": {"O": 0.4, "Si": 0.0, "Hf": 0.6, "Ca": 0.0, "Ba": 0.0}, "threshold_shift_V": -0.251, "largest_force_left_eV_per_angstrom": 0.113, "dopants": {"Ba": {"effective_coordination_number": 5.65, "oxygen_bond_angstrom": 2.748, "share_of_its_oxygens_on_Si": 0.7, "share_of_its_oxygens_on_Hf": 0.5}, "Ca": {"effective_coordination_number": 5.29, "oxygen_bond_angstrom": 2.322, "share_of_its_oxygens_on_Si": 0.67, "share_of_its_oxygens_on_Hf": 0.56}}, "Si_O_Si_bridges": 39, "oxygens_on_one_Si": 18, "O_O_bonds": 0}, "HSE06_on_that_structure": {"vacuum_step_hafnia_less_silica_eV": -0.838, "slab_gap_eV": 5.113}, "structure_from_the_learned_potentials": {"cell_angstrom": [10.5, 10.5, 29.0], "elements": "O Si Si Si O O O Si O O O O O O O Si O O Si Si O O Si O O Si O O Si O Si O Si O Si O O O Si O O O O O Si Si O O O Si O O O O Si O O Si O O O O O Si O Si O Si Si Si O O O O Hf O O O Hf Hf O Hf O Hf Hf O O Hf O O O O Hf O O O O Hf Hf O O O Hf O O Hf O O O O Hf O Hf Hf O O Hf Hf Hf O O O O O O O O O Hf O O Hf Hf Hf Hf O O O O Hf O O O O Ca O Ba Ba O O Ba Ba O Ca O O O Ba O Ba", "tags": "0001010110010101001110110111000101111000000100001001010101111010110001011212121111122222121211121222222211212221121212112122121111212212112221111111111111111111", "positions_angstrom": [[7.743, 0.365, 5.456], [9.655, 6.299, 8.075], [7.18, 1.645, 6.331], [8.906, 6.833, 11.139], [1.966, 5.513, 5.658], [2.928, 3.977, 9.659], [10.245, 7.582, 7.29], [2.393, 9.454, 10.257], [1.79, 0.438, 10.739], [6.762, 8.245, 5.262], [7.498, 1.3, 7.909], [9.834, 10.43, 9.95], [8.402, 5.485, 7.424], [0.112, 1.068, 14.806], [0.429, 5.288, 7.997], [1.343, 8.346, 14.66], [3.124, 0.401, 6.683], [3.268, 7.054, 7.421], [7.453, 4.88, 15.073], [3.518, 5.173, 10.631], [10.275, 6.518, 11.965], [9.973, 4.476, 5.705], [6.655, 2.516, 13.563], [7.714, 3.745, 13.85], [5.882, 6.712, 7.249], [1.288, 7.087, 11.875], [8.506, 8.396, 11.265], [7.264, 10.207, 10.05], [1.796, 0.036, 7.553], [5.55, 1.588, 6.132], [4.544, 6.226, 8.007], [2.246, 6.033, 11.148], [3.195, 3.532, 8.099], [9.277, 6.598, 9.57], [6.196, 10.342, 14.622], [1.982, 7.72, 16.044], [4.274, 4.68, 11.937], [1.057, 1.199, 8.447], [6.973, 10.341, 8.458], [4.412, 6.795, 5.122], [4.245, 4.676, 7.625], [9.366, 8.758, 5.271], [4.045, 2.17, 8.208], [4.488, 6.195, 9.658], [7.913, 9.271, 5.851], [8.308, 4.665, 6.027], [7.144, 5.593, 5.224], [2.264, 9.379, 8.598], [6.489, 2.268, 12.004], [2.872, 6.86, 5.843], [5.365, 10.351, 8.1], [5.262, 2.787, 14.326], [7.734, 9.245, 7.5], [3.869, 9.338, 10.811], [6.051, 6.814, 5.637], [10.423, 2.466, 10.566], [7.751, 3.126, 6.001], [8.677, 9.981, 10.969], [2.027, 9.766, 14.247], [1.334, 8.418, 10.97], [6.044, 5.69, 14.961], [1.903, 3.441, 7.087], [3.466, 6.326, 18.429], [0.908, 4.65, 6.564], [8.806, 5.744, 15.172], [1.719, 0.732, 14.935], [0.64, 10.018, 6.582], [0.274, 8.526, 6.09], [4.538, 0.976, 7.25], [0.482, 1.131, 9.978], [1.712, 7.989, 5.453], [7.261, 9.076, 14.593], [1.067, 7.493, 20.157], [2.209, 5.786, 22.056], [10.069, 2.499, 19.586], [10.182, 2.291, 21.85], [2.569, 1.929, 14.304], [2.21, 9.287, 22.059], [4.641, 2.223, 19.76], [4.995, 5.711, 19.678], [5.836, 2.233, 18.066], [10.195, 5.816, 19.762], [8.465, 10.103, 19.176], [3.676, 9.285, 23.456], [6.34, 0.542, 22.355], [7.455, 2.294, 22.057], [4.928, 5.792, 21.872], [6.34, 7.54, 22.355], [2.898, 4.181, 16.359], [4.971, 0.539, 23.829], [3.143, 2.158, 18.304], [7.786, 4.043, 23.873], [4.96, 9.397, 19.744], [6.142, 3.932, 20.21], [3.676, 4.094, 19.738], [7.453, 9.292, 22.06], [5.613, 0.169, 16.094], [3.676, 2.285, 23.457], [8.932, 2.291, 23.437], [10.225, 7.541, 23.804], [7.784, 0.544, 23.872], [10.181, 5.79, 21.849], [3.675, 5.786, 23.454], [4.927, 9.291, 21.873], [3.304, 9.05, 18.44], [9.048, 10.315, 14.465], [2.528, 7.535, 23.873], [8.9, 4.348, 19.412], [2.528, 4.036, 23.872], [4.971, 7.537, 23.83], [1.096, 0.536, 22.337], [6.266, 5.626, 18.172], [1.888, 7.547, 18.113], [1.096, 4.036, 22.335], [6.144, 9.223, 18.155], [2.527, 0.535, 23.877], [7.21, 3.806, 18.348], [8.932, 5.79, 23.437], [2.295, 4.104, 18.215], [7.259, 1.133, 14.298], [10.226, 4.037, 23.805], [2.202, 0.542, 16.489], [10.223, 0.54, 23.805], [4.971, 4.039, 23.831], [5.671, 7.547, 20.28], [4.928, 2.292, 21.874], [6.07, 0.583, 20.184], [8.832, 0.116, 12.423], [9.963, 9.157, 19.755], [0.677, 9.245, 18.142], [2.21, 2.284, 22.059], [2.136, 0.342, 18.5], [1.095, 7.537, 22.335], [8.932, 9.29, 23.437], [7.209, 0.463, 17.856], [7.455, 5.791, 22.058], [0.803, 5.751, 18.032], [0.891, 4.062, 20.217], [7.786, 7.54, 23.871], [6.34, 4.041, 22.355], [10.181, 9.29, 21.85], [0.651, 2.782, 17.965], [3.541, 0.46, 20.014], [5.121, 10.069, 13.486], [4.107, 4.627, 14.222], [8.403, 2.077, 18.562], [4.911, 7.798, 16.387], [8.196, 3.544, 10.704], [10.242, 8.658, 14.766], [7.59, 3.894, 16.402], [8.553, 7.707, 16.721], [3.952, 1.413, 12.036], [8.479, 10.494, 16.422], [4.132, 2.017, 16.164], [0.662, 0.646, 20.013], [9.081, 7.386, 19.294], [1.756, 7.3, 13.443], [10.444, 3.696, 15.546], [7.658, 5.967, 11.535], [5.738, 7.996, 11.879]]}, "structure_after_r2SCAN": {"cell_angstrom": [10.5, 10.5, 29.0], "elements": "O Si Si Si O O O Si O O O O O O O Si O O Si Si O O Si O O Si O O Si O Si O Si O Si O O O Si O O O O O Si Si O O O Si O O O O Si O O Si O O O O O Si O Si O Si Si Si O O O O Hf O O O Hf Hf O Hf O Hf Hf O O Hf O O O O Hf O O O O Hf Hf O O O Hf O O Hf O O O O Hf O Hf Hf O O Hf Hf Hf O O O O O O O O O Hf O O Hf Hf Hf Hf O O O O Hf O O O O Ca O Ba Ba O O Ba Ba O Ca O O O Ba O Ba", "tags": "0001010110010101001110110111000101111000000100001001010101111010110001011212121111122222121211121222222211212221121212112122121111212212112221111111111111111111", "positions_angstrom": [[7.743, 0.365, 5.456], [9.655, 6.299, 8.075], [7.18, 1.645, 6.331], [8.835, 6.818, 11.109], [1.966, 5.513, 5.658], [2.947, 3.948, 9.659], [10.245, 7.582, 7.29], [2.294, 9.404, 10.253], [1.681, 0.379, 10.74], [6.762, 8.245, 5.262], [7.498, 1.3, 7.909], [9.775, 10.374, 9.8], [8.402, 5.485, 7.424], [0.124, 1.113, 14.586], [0.429, 5.288, 7.997], [1.342, 8.388, 14.409], [3.124, 0.401, 6.683], [3.268, 7.054, 7.421], [7.488, 4.957, 14.694], [3.469, 5.214, 10.577], [10.198, 6.448, 11.913], [9.973, 4.476, 5.705], [6.642, 2.54, 13.296], [7.701, 3.783, 13.503], [5.882, 6.712, 7.249], [1.192, 7.039, 11.732], [8.475, 8.385, 11.259], [7.218, 10.173, 10.036], [1.796, 0.036, 7.553], [5.55, 1.588, 6.132], [4.544, 6.226, 8.007], [2.106, 5.991, 10.95], [3.195, 3.532, 8.099], [9.247, 6.625, 9.546], [6.22, 10.394, 14.389], [2.037, 7.794, 15.762], [4.237, 4.851, 11.903], [1.057, 1.199, 8.447], [6.973, 10.341, 8.458], [4.412, 6.795, 5.122], [4.245, 4.676, 7.625], [9.366, 8.758, 5.271], [4.045, 2.17, 8.208], [4.467, 6.22, 9.638], [7.913, 9.271, 5.851], [8.308, 4.665, 6.027], [7.144, 5.593, 5.224], [2.264, 9.379, 8.598], [6.443, 2.26, 11.743], [2.872, 6.86, 5.843], [5.365, 10.351, 8.1], [5.268, 2.824, 14.08], [7.734, 9.245, 7.5], [3.742, 9.226, 10.845], [6.051, 6.814, 5.637], [10.327, 2.421, 10.508], [7.751, 3.126, 6.001], [8.66, 9.95, 10.882], [1.991, 9.801, 13.92], [1.163, 8.372, 10.841], [6.089, 5.801, 14.609], [1.903, 3.441, 7.087], [3.43, 6.347, 18.104], [0.908, 4.65, 6.564], [8.842, 5.812, 14.763], [1.724, 0.759, 14.645], [0.64, 10.018, 6.582], [0.274, 8.526, 6.09], [4.538, 0.976, 7.25], [0.409, 1.085, 9.944], [1.712, 7.989, 5.453], [7.256, 9.112, 14.35], [1.046, 7.528, 19.809], [2.186, 5.837, 21.69], [10.041, 2.546, 19.206], [10.16, 2.342, 21.483], [2.56, 1.961, 14.013], [2.187, 9.337, 21.693], [4.616, 2.283, 19.405], [4.984, 5.758, 19.316], [5.8, 2.314, 17.706], [10.159, 5.864, 19.402], [8.444, 10.194, 18.922], [3.653, 9.336, 23.09], [6.317, 0.593, 21.988], [7.433, 2.344, 21.691], [4.905, 5.842, 21.506], [6.317, 7.591, 21.989], [2.861, 4.223, 16.05], [4.948, 0.59, 23.463], [3.092, 2.213, 17.984], [7.763, 4.093, 23.507], [4.952, 9.431, 19.395], [6.131, 3.992, 19.842], [3.662, 4.141, 19.406], [7.43, 9.343, 21.693], [5.643, 0.245, 15.856], [3.653, 2.336, 23.09], [8.91, 2.341, 23.071], [10.202, 7.592, 23.438], [7.762, 0.594, 23.506], [10.158, 5.84, 21.483], [3.652, 5.836, 23.088], [4.905, 9.342, 21.507], [3.302, 9.068, 18.13], [9.084, 10.346, 14.283], [2.505, 7.586, 23.506], [8.875, 4.406, 19.033], [2.505, 4.086, 23.506], [4.948, 7.588, 23.463], [1.073, 0.586, 21.971], [6.228, 5.684, 17.79], [1.869, 7.583, 17.808], [1.073, 4.086, 21.968], [6.152, 9.229, 17.832], [2.504, 0.586, 23.511], [7.19, 3.868, 17.973], [8.91, 5.84, 23.071], [2.26, 4.16, 17.908], [7.269, 1.179, 14.043], [10.203, 4.088, 23.439], [2.256, 0.532, 16.172], [10.2, 0.591, 23.439], [4.948, 4.09, 23.464], [5.663, 7.586, 19.919], [4.906, 2.343, 21.507], [6.058, 0.64, 19.795], [8.893, 0.17, 12.272], [9.941, 9.216, 19.403], [0.673, 9.292, 17.808], [2.188, 2.335, 21.692], [2.129, 0.371, 18.183], [1.072, 7.587, 21.968], [8.909, 9.341, 23.071], [7.164, 0.521, 17.585], [7.432, 5.842, 21.691], [0.765, 5.807, 17.672], [0.87, 4.114, 19.846], [7.763, 7.591, 23.505], [6.317, 4.092, 21.989], [10.158, 9.341, 21.483], [0.607, 2.844, 17.595], [3.536, 0.509, 19.669], [5.091, 10.093, 13.317], [4.116, 4.677, 14.102], [8.364, 2.14, 18.206], [4.854, 7.908, 16.055], [8.132, 3.571, 10.487], [10.245, 8.676, 14.556], [7.619, 4.003, 16.045], [8.434, 7.685, 16.42], [3.938, 1.38, 11.83], [8.473, 10.51, 16.192], [4.121, 2.026, 15.883], [0.655, 0.706, 19.662], [9.061, 7.446, 18.953], [1.75, 7.282, 13.253], [10.53, 3.792, 15.129], [7.571, 5.953, 11.437], [5.676, 7.877, 11.888]]}, "run_times": ["melt and quench of 2 cells with the learned potential PET-MAD, 64 runs (160 atoms): 2,040 to 4,809 s each on 4 vCPUs (AMD EPYC, Intel Xeon).", "r²SCAN relaxation, 128 runs (160 atoms): 93 to 1,182 s each on 16 vCPUs (AMD EPYC, Intel Xeon).", "HSE06 single point, 4 runs (160 atoms): 399 to 710 s each on 16 vCPUs (AMD EPYC, Intel Xeon)."]}